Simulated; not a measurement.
{"formula": "Y2Cu7Ga3", "space_group": "P2/m", "property": "optical response and colour of a metal", "method": {"name": "r²SCAN", "program": "dft", "known_error": "In our tests on 21 metals, its reflectance near 633 nm missed the measured one by 4 percentage points in the median, but by 19 to 28 in copper, TiN and AuAl₂, and in an earlier test by 38 in VN."}, "notes": ["The spectrum is that of independent particles, without local fields or spin–orbit coupling. The free electrons' damping isn't calculated, but taken as 0.1 eV. The transitions between bands are smeared by 0.1 eV, and their lifetimes, which would smooth peaks and dips, are left out.", "A reflectance is a flat surface's at normal incidence, and the colour is that of its mirror reflection in daylight. They and ε are means over polarisations. The film is free-standing and has that mean ε, and the sunlight is AM1.5G. The sphere is far smaller than the wavelength, and a value for a range is a mean over photon energy. The dip is the lowest clear local minimum from 390 to 750 nm, and its place is only rough.", "r²SCAN puts the filled d bands of Cu too high, so any transitions from them begin too low, in a true metal by some tenths of an eV.", "The lowest plasmon is taken as the first energy at which ε₁ rises through zero with an ε₂ under 2, or under 5 if that zero is sharp. The strongest peak of energy loss can lie far higher. Over 8 eV ε₁ often grazes zero, so the plasmon can be many eV wide, and another zero could have counted. Its energy hasn't been tested against measurement."], "structure": {"cell": {"a": 5.057, "b": 4.104, "c": 8.803, "beta": 90.76}, "sites": [["Y", "2m", 0.2501, 0, 0.2486], ["Cu", "1b", 0, 0.5, 0], ["Cu", "1e", 0.5, 0.5, 0], ["Cu", "1f", 0, 0.5, 0.5], ["Cu", "2m", 0.2453, 0, 0.5822], ["Cu", "2m", 0.2532, 0, 0.92], ["Ga", "1h", 0.5, 0.5, 0.5], ["Ga", "2n", 0.235, 0.5, 0.756]], "relaxed_in": "r²SCAN", "starting_structure": "a guess, made by putting other elements into another crystal's structure, and relaxing or resizing it with learned potentials"}, "values": {"unscreened_plasma_energy_of_free_electrons_eV": 5.23, "least_unscreened_plasma_energy_over_polarisations_eV": 4.73, "polarisation_of_plasmon_and_onset": "in the direction in which the crystal conducts best", "lowest_plasmon_eV": 13.86, "interband_onset_eV": null, "reflectance_percent": {"450 nm": 43, "550 nm": 46, "633 nm": 64, "650 nm": 67}, "permittivity_at_633_nm": {"ε1": -7.8, "ε2": 8.6}, "dip_in_reflectance": {"wavelength_nm": 500, "reflectance_percent": 40}, "interband_ε2": {"0.5 eV": 100, "0.75 eV": 58, "1 eV": 24, "1.25 eV": 17, "1.5 eV": 14, "2 eV": 7.9, "3 eV": 11, "5 eV": 7.8}, "plasmonic_quality_−ε1/ε2_at_633_nm": 0.91, "colour_CIELAB": {"L*": 75, "a*": 12, "b*": 7, "C*": 14}, "sunlight_absorbed_by_an_opaque_piece_percent": 34, "daylight_through_a_10_nm_film_percent": 45, "width_of_hyperbolic_range_eV": 0.0, "absorption_of_a_small_sphere_in_water_um2_per_um3": {"400 to 700 nm": 24, "700 to 1350 nm": 4.7}, "mean_interband_ε2_from_800_to_2500_nm": 36}, "ground_state": {"method": "r²SCAN", "program": "dft", "energy_above_hull_meV_per_atom": 0, "magnetic_order": "none"}, "notes_on_the_results": {"notes": ["The free electrons' plasma energy is 5.23 eV (5.7 along b, 5.2 along c and 4.7 along a). The plasmon is given for light polarised in the direction in which the crystal conducts best. That polarisation's ε₁ first rises through zero at 2.45 eV, but with an ε₂ of 7.8 that is too damped to count as a plasmon. The lowest zero that is sharp, or has little loss, is the plasmon at 13.86 eV.", "Up to 8 eV, the mean ε₂ of the transitions between bands has a local peak of 11 at 4.1 eV. For light polarised in the direction in which the crystal conducts best, the ε₂ of the transitions between bands is already over 1 at 0.3 eV, the lowest energy that is looked at, so no onset is given. A clear window, in which it stays under 1 just above the plasmon, is looked for only where the plasmon lies under 5 eV.", "At 633 nm, depending on the polarisation, the reflectance runs from 63 to 67%, a contrast of 4 points.", "Between 0.5 and 5 eV, a small sphere of it in water absorbs with its most prominent peak at 2.23 eV, where its cross-section for each volume is 30 μm² per μm³ and ε is −2.4 + 7.2i for the polarisation that absorbs most. By 5 eV that cross-section has risen further, to 68. The sphere's plasmon needs ε₁ near −3.5 and a small ε₂.", "From 2.35 eV to 4.21 eV, ε₁ is negative for one polarisation and positive for another. But to count as hyperbolic it has to be larger in size than ε₂ in both, and no such range is 0.05 eV wide. Within that stretch it comes nearest at 3.96 eV, where ε is −1.5 + 10i at 35° from c and 1.7 + 11i along b."]}, "run_times": {"this_property": ["r²SCAN single point with independent-particle optics (12 atoms, 336 k-points, 168-point k-mesh for the optics, 165 bands, k·p interpolation between the k-points): 48 s on 16 vCPUs (AMD EPYC)."]}}